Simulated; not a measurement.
{"formula": "BaYAgTe3", "space_group": "Cmcm", "property": "point defect", "of": {"defect": "La on Ba's site"}, "method": {"name": "DD-RSH-CAM supercell at one k-point, with the atoms held where r²SCAN+rVV10 left them after a search in PBEsol, and corrected for its size", "program": "VASP 6.6.1, with our DFT code for the band gap and the permittivities, and pydefect 0.10.1 for the correction", "known_error": "Seventeen donors' levels were 0.19 eV from measured ones on average, but the six deeper than 0.1 eV were 0.4 off and the worst 1.7."}, "notes": ["Charges from +1 to −1 were calculated, in a supercell of 48 atoms whose images lie 10.1 Å apart. There, at one mean-value k-point, away from Γ, VASP relaxed eleven defect structures with PBEsol, and then, with r²SCAN+rVV10, the best at each charge that the defect held. A relaxation stops, often at its first step in the second functional, once it is predicted to gain under 4 meV more in the first or 8 meV in the second, and that gain is counted. One that runs out of steps may have up to 50 meV left. The size correction (after Kumagai and Oba) uses a static permittivity of 13.5 to 16.9 by axis.", "The remaining notes are on the crystal's structure and ground state.", "r²SCAN+rVV10 puts Cu's and Ag's filled d levels too high, so such a compound's gap is typically 0.6 to 1.1 eV too narrow, and can close.", "With spin–orbit coupling a gap in r²SCAN+rVV10 is usually too narrow, so it needn't be nearer the real one than the gap without."], "caution": "Some of these results are doubtful; see the notes after them.", "structure": {"cell": {"a": 4.505, "b": 14.955, "c": 11.417}, "sites": [["Ag", "4c", 0, 0.4683, 0.25], ["Ba", "4c", 0, 0.7551, 0.25], ["Y", "4a", 0, 0, 0], ["Te", "4c", 0, 0.0797, 0.25], ["Te", "8f", 0, 0.3608, 0.0509]], "relaxed_in": "r²SCAN+rVV10", "starting_structure": "a measured one from the Crystallography Open Database"}, "values": {"stable_charges": null, "transition_levels": null}, "ground_state": {"method": "r²SCAN+rVV10", "program": "our DFT code", "energy_above_hull_meV_per_atom": 0, "magnetic_order": "none"}, "notes_on_the_results": {"notes": ["VASP then ran DD-RSH-CAM on three of the defect's structures and on the perfect cell, with the atoms held. Those are the states that were stable in r²SCAN or might become so, with any other spin that lay lowest in PBEsol but that neither of the two could hold, and the hybrid hasn't tested any other charge. The valence-band top is the perfect cell's highest level, moved by r²SCAN's step from its k-point to the true top, and the gap of 1.5 eV is DD-RSH-CAM's by our DFT code. These values leave out spin–orbit coupling, which narrows the ground state's gap by 0.23 eV. DD-RSH-CAM's share of exact exchange falls from 100% at short range to 13% at long range, which is the inverse of the crystal's electronic permittivity, and is half way between at 0.4 Å.", "Its levels in DD-RSH-CAM aren't settled, since at a charge of 0 a carrier has a wide orbital, which in so small a cell gains up to 0.2 eV too much by exchange with itself.", "Counting from the valence-band top, the study from r²SCAN+rVV10's energies, in HSE06's gap of 1.4 eV, has (+1/0) shallow, about 0.033 eV from the conduction-band bottom by a hydrogen-like model.", "These further numbers aren't settled. By DD-RSH-CAM's own states, at +1, 0 and −1, (+1/0) lies 0.04 eV below the conduction-band bottom. The energy of so spread an electron depends on the cell. At its one k-point, the perfect crystal's lowest empty level lies 0.39 eV above the conduction-band bottom, and the electron gains up to 0.20 eV by exchange with itself."]}, "run_times": {"this_property": ["Our DFT code, r²SCAN DFPT permittivity and Born charges with their ground state (12 atoms, 81 k-points, further k-points of its own for the field's response): 52 s on 16 vCPUs (AMD EPYC).", "Our DFT code, RPA@r²SCAN dielectric matrix at one q-point with its ground state (12 atoms, 3 k-points, 1,604 empty bands, 150 eV screening cutoff): 64 s on 16 vCPUs (AMD EPYC).", "Our DFT code, DD-RSH-CAM single point (12 atoms, 48 k-points): 85 s on 32 vCPUs (AMD EPYC).", "Our DFT code, r²SCAN single point, 2 runs (12 atoms): 11 s (24 k-points) and 41 s (120 k-points) on 4 vCPUs.", "Our DFT code, r²SCAN single point with band energies (12 atoms, 24 k-points, bands at 49 k-points): 8 s on 16 vCPUs (AMD EPYC).", "Our DFT code, r²SCAN single point with band energies, 2 runs (12 atoms): 25 s (24 k-points, bands at 8 k-points) and 41 s (81 k-points, bands at 4 k-points) on 4 vCPUs (Intel Xeon).", "Our DFT code, HSE06 single point (12 atoms, 48 k-points): 76 s on 32 vCPUs (AMD EPYC).", "Our DFT code, r²SCAN DFPT Γ-point phonons, permittivity and Born charges with their ground state (12 atoms, 81 k-points, further k-points of its own for the field's response): 1.9 min on 16 vCPUs (AMD EPYC).", "pydefect, finite-size charge corrections, 15 runs: 2 to 4 s each on 4 vCPUs, summing to 35 s.", "Its runs, timed or not, include those on the perfect crystal, and the semilocal search for the defect's structures."]}}